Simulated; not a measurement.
{"material": "amorphous Sn₇₃In₂₇ oxide", "family": "amorphous oxide semiconductors", "design": {"base": "Sn", "second": "In", "second_percent": 27, "third": null, "third_percent": 0, "fourth": null, "fourth_percent": 0}, "nominal_atomic_percent": {"In": 9.42, "O": 65.1, "Sn": 25.48}, "method": "One cell of this glass, which learned potentials quenched from the melt and DFT then relaxed. One cell's values scatter about the glass's. Springs kept the hot anions from pairing. So fast a quench leaves more disorder than a real glass has, and the composition may really crystallise or unmix. VASP then calculated the cells in r²SCAN+rVV10 at one k-point, without spin. A cell counts as relaxed if no force is over 0.15 eV/Å. A learned potential proposes how the ions follow a strain or a field, and directions in which it slides are pinned. That can leave one cell's modulus a fifth too high. The moduli are Voigt's averages, an upper bound. Neighbours are counted within 1.32 times the cation's usual distance to its three nearest anions, and their means are over the cations. The mean bond length averages each kind of bond's median. The formation energy is from the elements' crystals and molecules, whose runs had their own cutoff and k-meshes, with no correction. The electrons' responses are plain r²SCAN's. The spectrum is of independent electrons on a finer mesh, with the empty bands raised by HSE06's shift. Tauc's line is fitted where α is 30,000 to 200,000 per cm, and no gap is given where it ends well below the cells' lowest transitions. The index is at 633 nm, from ε∞ in a finite field, with that spectrum's dispersion.", "check_against_measurements": {"summary": "Against measurements on dense films and bulk glasses of oxides and oxynitrides, this method's mean error, and its root-mean-square error in a change, were: density 1% low and 5% (45 cases); Young's modulus 18% low and 21% (29 cases); index 1% high and 3% (34 cases); dielectric constant κ 3% low and 37% (76 cases); Tauc gap 13% low and 23% (31 cases, and 1 with no value). Over amorphous materials of all sorts, they were 1% high and 2% for 50 bond lengths, and 1% high and 13% for 53 coordination numbers. No formation energy or thermal conductivity was compared.", "properties": {"density": {"bar": "met", "least_change_taken_as_resolved": "12%"}, "Young's modulus": {"bar": "missed, with an error in a change of 21% (23% among films), against a bar of 11% and 64% for predicting no change", "least_change_taken_as_resolved": "26%"}, "refractive index": {"bar": "missed, with an error in a change of 4.1% among films, against a bar of 3.5% and 19% for predicting no change", "least_change_taken_as_resolved": "7%"}, "dielectric constant κ": {"bar": "missed, with an error in a change of 37% (45% among films), against a bar of 15% and 90% for predicting no change", "least_change_taken_as_resolved": "57%"}, "mean bond length": {"bar": "missed, with an error in a change of 2.7% among films, against a bar of 2% and 22% for predicting no change", "least_change_taken_as_resolved": "4%"}, "mean coordination number": {"bar": "missed, with an error in a change of 13% (15% among films), against a bar of 10% and 69% for predicting no change", "least_change_taken_as_resolved": "17%"}}}, "atoms_in_the_cell": {"In": 10, "O": 65, "Sn": 25}, "density_g_per_cm3": 6.79, "youngs_modulus_gpa": 126.252, "mean_coordination": 6.029, "mean_bond_length_angstrom": 2.109, "formation_energy_ev_per_atom": -1.771, "bulk_modulus_gpa": 102.427, "shear_modulus_gpa": 48.762, "failures": [], "structure_from_the_learned_potential": {"cubic_cell_side_angstrom": 10.827, "positions_angstrom": {"In": [[1.674, 10.168, 4.558], [9.692, 2.431, 1.974], [7.625, 6.521, 6.117], [0.295, 5.434, 5.148], [1.823, 1.416, 1.052], [8.048, 5.055, 2.927], [2.125, 8.308, 7.476], [4.007, 0.348, 9.523], [10.622, 8.726, 10.085], [2.663, 6.434, 10.157]], "O": [[6.12, 3.396, 9.98], [1.162, 7.606, 9.146], [2.812, 0.199, 2.844], [0.199, 10.629, 9.265], [3.737, 2.566, 2.323], [1.046, 3.44, 1.583], [4.075, 5.161, 3.738], [1.524, 3.608, 4.218], [3.667, 4.869, 1.058], [6.286, 4.919, 7.196], [8.198, 1.621, 0.676], [9.095, 4.418, 1.034], [10.511, 9.083, 3.821], [4.214, 5.094, 9.233], [9.345, 10.226, 0.201], [3.755, 7.452, 0.959], [1.749, 6.088, 3.33], [9.91, 6.004, 3.483], [6.812, 6.201, 10.224], [1.658, 6.839, 5.924], [4.696, 1.962, 8.194], [7.935, 2.909, 6.439], [0.901, 6.055, 0.658], [9.649, 4.926, 9.283], [1.698, 4.613, 9.344], [7.804, 8.294, 4.862], [1.99, 2.116, 7.806], [6.652, 7.667, 7.579], [5.363, 10.234, 4.586], [5.198, 9.811, 2.033], [2.738, 10.457, 7.852], [3.49, 1.136, 5.311], [8.634, 3.135, 3.6], [3.508, 3.914, 6.526], [4.528, 6.442, 6.071], [9.363, 5.531, 6.428], [2.719, 10.49, 0.181], [6.226, 4.494, 1.691], [3.765, 7.639, 8.712], [8.689, 8.133, 9.436], [6.866, 7.131, 2.085], [0.119, 0.785, 2.25], [6.456, 1.268, 2.853], [7.538, 0.538, 9.076], [8.708, 9.762, 7.258], [9.478, 7.799, 1.288], [2.327, 8.516, 3.397], [0.871, 1.039, 5.527], [6.598, 9.336, 10.577], [0.482, 3.874, 6.511], [6.395, 0.864, 6.376], [8.805, 0.412, 4.457], [6.783, 5.492, 4.51], [3.276, 9.044, 5.786], [10.713, 2.299, 10.662], [4.846, 7.557, 3.538], [7.846, 9.725, 2.311], [10.06, 1.719, 7.862], [5.315, 10.025, 8.224], [0.438, 9.513, 6.384], [5.603, 2.789, 4.635], [3.186, 2.426, 10.418], [0.888, 8.855, 1.317], [5.256, 1.115, 0.303], [8.264, 2.992, 8.948]], "Sn": [[7.256, 9.386, 8.53], [7.778, 4.456, 10.286], [3.233, 3.464, 8.611], [6.699, 2.1, 7.981], [0.222, 4.347, 10.645], [4.575, 1.105, 3.552], [9.915, 9.882, 2.069], [9.394, 1.073, 9.75], [4.883, 3.122, 0.673], [6.799, 0.171, 1.073], [7.458, 1.855, 4.736], [5.181, 4.572, 5.438], [2.043, 2.661, 5.845], [0.332, 7.093, 2.285], [0.806, 0.45, 7.512], [5.165, 6.409, 8.068], [7.708, 7.758, 0.326], [3.207, 9.269, 1.714], [2.516, 4.29, 2.675], [3.209, 7.186, 4.694], [4.555, 10.601, 6.46], [6.388, 8.853, 3.484], [5.026, 6.149, 2.032], [9.322, 9.611, 5.445], [9.563, 3.729, 7.457]]}}, "structure_relaxed_by_dft": {"cubic_cell_side_angstrom": 10.804, "positions_angstrom": {"In": [[1.677, 10.141, 4.541], [9.672, 2.436, 1.98], [7.616, 6.509, 6.106], [0.299, 5.425, 5.142], [1.798, 1.41, 1.021], [8.025, 5.055, 2.923], [2.14, 8.281, 7.471], [4.008, 0.339, 9.5], [10.603, 8.696, 10.063], [2.66, 6.413, 10.144]], "O": [[6.099, 3.381, 9.952], [1.163, 7.576, 9.125], [2.805, 0.206, 2.834], [0.204, 10.6, 9.258], [3.729, 2.574, 2.327], [1.024, 3.436, 1.581], [4.06, 5.149, 3.736], [1.509, 3.59, 4.204], [3.645, 4.865, 1.052], [6.288, 4.879, 7.209], [8.183, 1.636, 0.676], [9.063, 4.427, 1.03], [10.491, 9.045, 3.804], [4.2, 5.066, 9.226], [9.305, 10.207, 0.195], [3.755, 7.437, 0.964], [1.733, 6.072, 3.332], [9.877, 5.996, 3.482], [6.773, 6.191, 10.162], [1.667, 6.817, 5.925], [4.682, 1.96, 8.175], [7.932, 2.913, 6.409], [0.897, 6.045, 0.666], [9.617, 4.934, 9.261], [1.679, 4.6, 9.318], [7.793, 8.282, 4.85], [1.98, 2.095, 7.791], [6.639, 7.66, 7.553], [5.36, 10.22, 4.573], [5.188, 9.783, 2.019], [2.738, 10.428, 7.832], [3.482, 1.137, 5.301], [8.616, 3.139, 3.598], [3.493, 3.897, 6.51], [4.524, 6.419, 6.094], [9.353, 5.528, 6.419], [2.71, 10.459, 0.167], [6.21, 4.479, 1.681], [3.775, 7.62, 8.715], [8.675, 8.111, 9.401], [6.856, 7.108, 2.068], [0.115, 0.78, 2.24], [6.445, 1.267, 2.841], [7.51, 0.547, 9.054], [8.702, 9.763, 7.24], [9.455, 7.776, 1.275], [2.335, 8.487, 3.388], [0.858, 1.025, 5.51], [6.578, 9.315, 10.549], [0.49, 3.867, 6.508], [6.388, 0.864, 6.361], [8.797, 0.409, 4.439], [6.764, 5.484, 4.506], [3.287, 9.022, 5.772], [10.697, 2.294, 10.628], [4.859, 7.531, 3.554], [7.829, 9.707, 2.302], [10.038, 1.713, 7.844], [5.308, 9.992, 8.199], [0.44, 9.476, 6.367], [5.591, 2.785, 4.623], [3.162, 2.424, 10.399], [0.887, 8.843, 1.313], [5.235, 1.116, 0.307], [8.249, 2.986, 8.93]], "Sn": [[7.247, 9.372, 8.504], [7.747, 4.443, 10.265], [3.209, 3.453, 8.585], [6.681, 2.114, 7.954], [0.207, 4.35, 10.621], [4.564, 1.114, 3.542], [9.886, 9.864, 2.061], [9.369, 1.074, 9.725], [4.857, 3.121, 0.666], [6.79, 0.178, 1.058], [7.446, 1.851, 4.719], [5.173, 4.559, 5.442], [2.026, 2.646, 5.831], [0.326, 7.087, 2.291], [0.802, 0.435, 7.498], [5.184, 6.384, 8.093], [7.684, 7.736, 0.309], [3.202, 9.255, 1.706], [2.498, 4.283, 2.668], [3.22, 7.169, 4.702], [4.547, 10.583, 6.442], [6.377, 8.842, 3.472], [5.01, 6.134, 2.04], [9.312, 9.588, 5.429], [9.547, 3.726, 7.441]]}}, "run_times": ["melt and quench on the learned potential PET-MAD-S 1.6 (with VASP's single points, to correct its pressure), 6 runs (98 to 103 atoms): 2,743 to 4,301 s each on 16 vCPUs (AMD EPYC, Intel Xeon).", "r²SCAN+rVV10 relaxation in VASP, 6 runs (98 to 103 atoms): 396 to 916 s each on 16 vCPUs (AMD EPYC).", "r²SCAN response to a field in VASP, 4 runs (98 to 103 atoms): 2,413 to 3,707 s each on 16 vCPUs (AMD EPYC, Intel Xeon).", "r²SCAN+rVV10 force constants in VASP, 4 runs (98 to 103 atoms): 823 to 1,365 s each on 16 vCPUs (AMD EPYC).", "r²SCAN+rVV10 elastic constants in VASP, 6 runs (98 to 103 atoms): 1,585 to 2,361 s each on 16 vCPUs (AMD EPYC, Intel Xeon).", "HSE06 levels in VASP, 4 runs (98 to 103 atoms): 221 to 388 s each on 16 vCPUs (AMD EPYC, Intel Xeon).", "r²SCAN optical spectrum in VASP, 4 runs (98 to 103 atoms): 1,613 to 2,243 s each on 16 vCPUs (AMD EPYC)."]}